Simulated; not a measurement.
{"formula": "NbRuGe", "space_group": "P-62m", "property": "optical response and colour of a metal", "method": {"name": "r²SCAN", "program": "dft", "known_error": "In our tests on 21 metals, its reflectance near 633 nm missed the measured one by 4 percentage points in the median, but by 19 to 28 in copper, TiN and AuAl₂, and in an earlier test by 38 in VN."}, "notes": ["The spectrum is that of independent particles, without local fields or spin–orbit coupling. The free electrons' damping isn't calculated, but taken as 0.1 eV. The transitions between bands are smeared by 0.1 eV, and their lifetimes, which would smooth peaks and dips, are left out.", "A reflectance is a flat surface's at normal incidence, and the colour is that of its mirror reflection in daylight. They and ε are means over polarisations. The film is free-standing and has that mean ε, and the sunlight is AM1.5G. The sphere is far smaller than the wavelength, and a value for a range is a mean over photon energy. The dip is the lowest clear local minimum from 390 to 750 nm, and its place is only rough.", "The lowest plasmon is taken as the first energy at which ε₁ rises through zero with an ε₂ under 2, or under 5 if that zero is sharp. The strongest peak of energy loss can lie far higher."], "structure": {"cell": {"a": 6.475, "c": 3.818}, "sites": [["Nb", "3f", 0.421, 0, 0], ["Ru", "3g", 0.754, 0, 0.5], ["Ge", "1a", 0, 0, 0], ["Ge", "2d", "1/3", "2/3", 0.5]], "relaxed_in": "r²SCAN", "starting_structure": "a calculated one from the Alexandria database"}, "values": {"unscreened_plasma_energy_of_free_electrons_eV": 2.8, "least_unscreened_plasma_energy_over_polarisations_eV": 2.02, "polarisation_of_plasmon_and_onset": "along c", "lowest_plasmon_eV": 7.86, "interband_onset_eV": null, "reflectance_percent": {"450 nm": 56, "550 nm": 61, "633 nm": 58, "650 nm": 57}, "permittivity_at_633_nm": {"ε1": 12, "ε2": 33}, "dip_in_reflectance": {"wavelength_nm": 420, "reflectance_percent": 54}, "interband_ε2": {"0.5 eV": 68, "0.75 eV": 57, "1 eV": 37, "1.25 eV": 29, "1.5 eV": 28, "2 eV": 34, "3 eV": 20, "5 eV": 10}, "colour_CIELAB": {"L*": 82, "a*": -3, "b*": 4, "C*": 5}, "sunlight_absorbed_by_an_opaque_piece_percent": 41, "daylight_through_a_10_nm_film_percent": 13, "width_of_hyperbolic_range_eV": 0.0, "absorption_of_a_small_sphere_in_water_um2_per_um3": {"400 to 700 nm": 9.9, "700 to 1350 nm": 3.7}, "mean_interband_ε2_from_800_to_2500_nm": 42}, "ground_state": {"method": "r²SCAN", "program": "dft", "energy_above_hull_meV_per_atom": 24, "magnetic_order": "none"}, "notes_on_the_results": {"notes": ["The free electrons' plasma energy is 2.80 eV (2.0 across c and 3.9 along c). The plasmon is given for light polarised along c, where the crystal conducts best. That polarisation's ε₁ first rises through zero at 0.67 eV, but with an ε₂ of 40 that is too damped to count as a plasmon. The lowest zero that is sharp, or has little loss, is the plasmon at 7.86 eV. By axis, the lowest plasmons are: none under 8 eV (a zero at 0.23 eV is too damped) across c and 7.86 eV (a zero at 0.67 eV is too damped) along c.", "Up to 8 eV, the mean ε₂ of the transitions between bands has a local peak of 37 at 2.1 eV. For light polarised along c, the ε₂ of the transitions between bands is already over 1 at 0.3 eV, the lowest energy that is looked at, so no onset is given. A clear window, in which it stays under 1 just above the plasmon, is looked for only where the plasmon lies under 5 eV.", "At 633 nm, depending on the polarisation, it reflects 59% across c and 56% along c, a contrast of 3 points.", "The absorption of a small sphere of it in water has no strong, clear peak between 0.5 and 5 eV, but rises to 52 μm² per μm³ by 5 eV. The sphere's plasmon needs ε₁ near −3.5 and a small ε₂.", "From 2.22 eV to 3.23 eV, ε₁ is negative for one polarisation and positive for another, and that is the widest of several such stretches. But to count as hyperbolic it has to be larger in size than ε₂ in both, and no such range is 0.05 eV wide. Within that stretch it comes nearest at 2.72 eV, where ε is −4.3 + 22i across c and 3.6 + 20i along c.", "The remaining notes are on the crystal's structure and ground state.", "The crystal lies 24 meV per atom above another structure of this formula, one built by analogy with a form of NbRuSi, in space group Ima2."]}, "run_times": {"this_property": ["r²SCAN single point with independent-particle optics (9 atoms, 588 k-points, 139 bands, k·p interpolation between the k-points): 3.1 min on 4 vCPUs (Intel Xeon)."]}}